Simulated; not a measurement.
{"formula": "Al5C3N", "space_group": "P6_3/mmc", "property": "point defect", "of": {"defect": "Pm on Al's site", "site": ["Al", "4f", "1/3", "2/3", 0.0479]}, "method": {"name": "r²SCAN supercell at one k-point, searched from several starting structures in PBEsol, corrected for its size, and set against HSE06's band edges, with the 4f electrons of Pm held in the core, as many as Pm³⁺ has", "program": "VASP 6.6.1, with our DFT code for the band edges and the permittivity, and pydefect 0.10.1 for the correction", "known_error": "This sort of defect wasn't checked systematically, but donors' levels deeper than 0.1 eV were 0.4 eV from measured ones on average, and anion vacancies' 0.6 eV; any level at which the 4f shell of Pm gains or loses an electron is missing, and so is any charge that needs one; formation energies were 0.5 eV off for Schottky and Frenkel pairs, nearly all in halides, and a like calculation of neutral oxygen vacancies was 0.8 eV off."}, "notes": ["An electron that might trap itself beside it wasn't sought. Only the nearest neighbours are listed, so longer bonds may be left out.", "The remaining notes are on the crystal's structure and ground state.", "A measured crystal that otherwise matches it is reported with a distortion to a lower symmetry, which the calculated one lacks.", "The gap in r²SCAN is typically 20 to 30% too narrow, by our tests."], "caution": "Some of these results are doubtful; see the notes after them.", "structure": {"cell": {"a": 3.328, "c": 20.806}, "sites": [["Al", "2c", "1/3", "2/3", 0.25], ["Al", "4e", 0, 0, 0.1541], ["Al", "4f", "1/3", "2/3", 0.0479], ["C", "2a", 0, 0, 0], ["C", "4f", "1/3", "2/3", 0.14], ["N", "2b", 0, 0, 0.25]], "relaxed_in": "r²SCAN", "starting_structure": "a measured one from the Crystallography Open Database"}, "values": {"stable_charges": null, "transition_levels": null, "formation_energy_with_fermi_level_at_valence_band_top_eV": null, "formation_energy_with_fermi_level_in_mid_gap_eV": null}, "ground_state": {"method": "r²SCAN", "program": "our DFT code", "energy_above_hull_meV_per_atom": 47, "magnetic_order": "none"}, "notes_on_the_results": {"notes": ["Charges from +2 to −2 were calculated, in a supercell of 126 atoms whose images lie 8.8 Å apart. There, at one mean-value k-point, away from Γ, VASP relaxed 16 defect structures with PBEsol, and then, with r²SCAN, the best at each charge that the defect held. A relaxation stops, often at its first step in the second functional, once it is predicted to gain under 4 meV more in the first or 8 meV in the second, and that gain is counted. One that runs out of steps may have up to 50 meV left. The size correction (after Kumagai and Oba) uses a static permittivity of 14 to 25 by axis. Of three sites it is on the one that is lowest at a charge of 0, by 0.59 and 2.38 eV in PBEsol. Its other charges were started only there, and on another site its levels may differ.", "The band edges are HSE06's, by our DFT code, 2.3 eV apart. Aligned by the mean electrostatic potential, HSE06's valence-band top lies 0.53 eV below r²SCAN's, and its conduction-band bottom 0.05 eV below r²SCAN's, whose gap is 1.84 eV with the supercell's settings. Unless it is said below, a deep level stays put while those edges move, so its depth changes by that edge's shift.", "The defect's levels aren't settled, since the search for a trapped hole found only one that has at most a quarter of its orbital on any one atom, and whose depth this method can't give.", "What follows is what came out all the same, and none of it is settled. The states that are counted give no level in the gap.", "At a charge of 0, it has 4 C at 2.23 to 2.45 Å, where Al had 4 C at 1.92 to 2.16 Å.", "Formation energy, not settled: 2.12 eV with the Fermi level in mid-gap (2.12 eV at the valence-band top and 2.12 eV at the conduction-band bottom), under the conditions of growth that favour the defect most, with chemical potentials, counted from the elements at 0 K, of −1.09 eV for Pm and −0.32 eV for Al, in equilibrium with solid AlN from the Materials Project and solid PmAl₃C₃ (structure by analogy). These energies put the crystal 47 meV per atom above its competing phases of other formulas, so it is taken as level with them, which narrows the chemical potentials' range or fixes them.", "The 4f electrons of Pm are held in the core, so any band edge, level or trapping that they would bring is left out. Not every starting structure settled in the search for a distortion that traps a hole at a charge of 0, so a lower state at a charge of +1 may have been missed.", "These further numbers aren't settled. A state at a charge of +1 isn't counted, since a carrier might trap itself more deeply. If it is counted, then by r²SCAN's own states, at +2, +1, 0, −1 and −2, (+1/0) lies 0.47 eV above the valence-band top. At a charge of +1 the search for a trapped hole found one that is bound by 0.23 eV, but only 25% of it lies on its leading atom. The distortion that traps the hole costs 0.41 eV, so that its light would peak at 1.67 eV.", "The remaining notes are on the crystal's structure and ground state.", "The crystal's relaxation began in space group P6_3mc with 18 atoms in the primitive cell, and ended within 0.03 Å of the higher symmetry of space group P6_3/mmc."]}, "run_times": {"this_property": ["Our DFT code, r²SCAN single point (18 atoms, 98 k-points): 6 s on 4 vCPUs (AMD EPYC).", "Our DFT code, HSE06 single point with band energies (18 atoms, 98 k-points, bands at 1 k-point): 44 s on 16 vCPUs (AMD EPYC).", "Our DFT code, r²SCAN single point with band energies (18 atoms, 162 k-points, bands at 4 k-points): 10 s on 4 vCPUs (AMD EPYC).", "Our DFT code, r²SCAN DFPT Γ-point phonons, permittivity and Born charges with their ground state (18 atoms, 128 k-points, further k-points of its own for the field's response): 25 s on 16 vCPUs (AMD EPYC).", "pydefect, finite-size charge corrections, 21 runs: 2 to 5 s each on 4 vCPUs, summing to 56 s.", "Its runs, timed or not, include those on the perfect crystal, and any on an element, but not those behind its hull of competing phases."]}}